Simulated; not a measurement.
{"property": "migration barrier of a dopant or an impurity", "host": "ZnSe", "host_structure": "zinc-blende", "guest": "Hf", "defect": "interstitial Hf", "charge": 2, "unpaired_electrons": 0, "choice_of_charge": "A rough first look in r²SCAN tried the charges +4, +3, +2, +1 and 0. This one was taken as the lowest of those over part of the gap. It needn't be the stable one at a given Fermi level.", "definition": "The highest point of the lowest path that was found on which the guest can travel without end in at least one direction, counted from the defect's lowest form (a form is a relaxed local minimum), at a fixed charge and spin. As for diffusion in equilibrium, the path needn't pass through that form, though a guest that starts there has to get out of it first. The guest may take a host atom's site while that atom stays beside it (within 3.3 Å for the lowest form, unless the path has a lower one, and about 4.7 Å on the way, or 0.3 Å more in the larger cell). It leaves out the energy to form the defect, and any trapping at others.", "method": "Plane-wave PAW DFT in our DFT code, on the host's r²SCAN lattice, with the supercell fixed and all atoms free. Forms were relaxed from many starts and joined by climbing-image elastic bands, in r²SCAN at 420 eV, in 64 sites with 2×2×2 k-points. The search then went on from its low forms and hops in 128 sites with one mean-value k-point. In all it took 98 relaxations and 60 bands in r²SCAN. r²SCAN's barrier is from single points on the deciding structures, at 520 eV with 2×2×2 k-points. HSE06's adds to each of those the change from r²SCAN to HSE06 in the 64-site cell, where both relaxed the forms and the bands. HSE06 had no search of its own. The barrier has no spin polarisation. Single points at 420 eV, with the searches' k-points, then tested the lowest form and the highest saddle against r²SCAN's triplet and, if that lay under 2.5 eV above, against a start with opposite spins. Warnings about magnetism can come from those. A charged cell has a uniform background, and no correction, which would nearly cancel in a barrier. There is no zero-point, thermal, spin–orbit or added dispersion term.", "known_errors": "Against measured barriers of interstitials, r²SCAN missed 13 in covalent semiconductors, mostly silicon, by 0.11 eV on average (at worst 0.75 too low); 5 of H, Li and He in TiO₂, SnO₂ and In₂O₃ by 0.42 eV on average (at worst 1.15 too low); and 10 loosely measured ones, most in nitrides, by 0.43 eV on average (at worst 1.15 too low). HSE06 did about as well. None was of a halogen or in HfO₂, ZrO₂ or Al₂O₃, and a measured barrier can include trapping or be along a harder direction. The search can miss a lower form or path. A second one, with other random starts and twice the effort, moved 3 of 97 barriers by over 0.1 eV. VASP, on the same structures, came within 0.02 eV of 18 r²SCAN barriers of closed-shell defects in hosts with a gap, on average, and 0.11 at worst.", "migration_barrier_eV": {"r2SCAN": 0.73, "HSE06": 0.67}, "r2SCAN_barrier_is_for_travel": "in all three dimensions", "directions": {"about": "These are r²SCAN's as relaxed, and those by extent count from form A. Directions and planes are in the conventional cell, and stand for their equivalents, which together may span more dimensions than one path does. All but the lowest had a lighter search, and so are upper bounds.", "r2SCAN_barriers_by_extent_of_travel_eV": {"in all three dimensions": 0.73}, "if_it_never_rests_on_a_host_site": {"r2SCAN_barrier_eV": 1.06, "from_a_form_whose_r2SCAN_energy_is_eV": 0.22, "which_is": "Hf between the sites. Nearest to the guest are 1 Zn at 2.52 Å, 3 Se at 2.60 to 2.61 Å and 3 Zn at 3.06 Å."}}, "path": {"about": "Structures and energies here are r²SCAN's as relaxed, before the final single points, and energies count from form A. A letter stands for all of a form's copies by symmetry, and a hop may be taken either way. Up to five of the lowest forms are listed, with those on the path. Other atoms than those named may lie well off their sites.", "forms": {"A": {"r2SCAN_energy_eV": 0.0, "is": "Hf on a site of Zn, with a displaced Zn atom 2.6 Å from it. Nearest to the guest are 4 Se at 2.57 to 2.67 Å and 1 Zn at 2.64 Å."}, "B": {"r2SCAN_energy_eV": 0.17, "is": "Hf on a site of Zn, with a displaced Zn atom 2.6 Å from it. Nearest to the guest are 4 Se at 2.58 to 2.63 Å and 1 Zn at 2.63 Å."}, "C": {"r2SCAN_energy_eV": 0.22, "is": "Hf between the sites. Nearest to the guest are 1 Zn at 2.52 Å, 3 Se at 2.60 to 2.61 Å and 3 Zn at 3.06 Å."}, "D": {"r2SCAN_energy_eV": 0.68, "is": "Hf between the sites. Nearest to the guest are 4 Se at 2.56 to 2.63 Å, 1 Zn at 2.58 Å and 4 Zn at 3.18 Å."}}, "hops": [{"hop": 1, "between": ["A", "C"], "largest_moves": "Zn by 2.8 Å and Hf by 1.9 Å", "r2SCAN_energies_along_it_eV": [0.0, 0.11, 0.49, 0.73, 0.66, 0.56, 0.42, 0.29, 0.22], "is_the_highest": true}, {"hop": 2, "between": ["C", "C"], "largest_moves": "Hf by 1.1 Å", "r2SCAN_energies_along_it_eV": [0.22, 0.37, 0.67, 0.37, 0.18]}], "a_sequence_of_hops_that_repeats": [1, 2, 1], "at_the_highest_saddle": "Nearest to the guest are 3 Se at 2.54 to 2.65 Å and 1 Zn at 2.63 Å."}, "r2SCAN_as_relaxed_by_sites_in_the_supercell_eV": {"64": 0.74, "128": 0.73, "64, for the larger cell's form and saddle": 0.74}, "structures": {"about": "The cells are the host's r²SCAN ones. The atoms are those within 4.5 Å of the guest, in Å from it, as r²SCAN relaxed them. The saddle needn't lie beside the lowest form.", "space_group": "F-43m (216)", "conventional_cell_ang": [[5.666, 0.0, 0.0], [0.0, 5.666, 0.0], [0.0, 0.0, 5.666]], "supercell_ang": [[0.0, 11.332, 11.332], [11.332, 0.0, 11.332], [11.332, 11.332, 0.0]], "lowest_form": ["Hf 0.00 0.00 0.00", "Se -1.34 -1.33 1.74", "Se -1.34 1.75 -1.34", "Se 1.74 -1.35 -1.36", "Zn -1.50 -1.52 -1.55", "Se 1.56 1.55 1.52", "Zn -2.80 -2.78 0.26", "Zn -2.80 0.29 -2.81", "Zn 0.30 -2.82 -2.83", "Zn 0.23 -2.76 3.09", "Zn 3.10 -2.76 0.20", "Zn -2.77 0.23 3.10", "Zn 3.10 0.22 -2.77", "Zn 0.22 3.10 -2.77", "Zn -2.76 3.11 0.21", "Zn 0.12 3.00 2.98", "Zn 3.00 0.12 2.98", "Zn 3.01 3.01 0.10"], "highest_saddle": ["Hf 0.00 0.00 0.00", "Se -0.58 -2.08 1.35", "Se -0.58 1.35 -2.08", "Zn -0.14 -1.85 -1.85", "Se 2.28 0.95 0.95", "Se -2.97 0.95 0.95", "Zn -1.86 -0.43 2.71", "Zn -1.86 2.71 -0.43", "Se 2.47 -1.75 -1.75", "Zn 1.02 2.46 2.46", "Zn -1.97 -3.32 -0.36", "Zn -1.97 -0.36 -3.32", "Se -0.37 1.05 3.92", "Se -0.37 3.92 1.05", "Se -3.29 -1.83 -1.83", "Zn 1.14 -3.39 2.60", "Zn 1.14 2.60 -3.39"]}, "warnings_in_any_run_including_those_set_aside": {"cutoff_below_recommended": "The cutoff of 420 eV is below the recommended 500 eV.", "changed_orbitals": "An atom's p, d or f electrons moved to other orbitals or atoms between two SCF runs.", "neb_electronic_states": "The barrier may be based on energies from two different electronic states.", "neb_end_point": "The first end point is at least 0.446 eV higher than another geometry on the same side of the energy maximum, so the barrier from this end point is underestimated.", "lost_moment": "An atom or the cell lost its initial magnetic moment."}, "run_times": ["a first look at one charge, with several r²SCAN relaxations side by side, in our DFT code (65 atoms): 1,702 s on 16 vCPUs (AMD EPYC).", "a stretch of the search, which is many r²SCAN relaxations and elastic bands, in our DFT code, 7 runs (65 to 129 atoms): 1,712 to 6,640 s each on 16 vCPUs (AMD EPYC).", "r²SCAN single point, in our DFT code, 2 runs (65 atoms): 80 to 235 s each on 16 vCPUs (AMD EPYC).", "r²SCAN single point, at the higher cutoff and on the finer mesh, in our DFT code, 4 runs (129 atoms): 177 to 237 s each on 16 vCPUs (AMD EPYC).", "relaxations in r²SCAN and then in HSE06, in our DFT code, 2 runs (65 atoms): 353 to 367 s each on 16 vCPUs (AMD EPYC).", "elastic bands in r²SCAN and then in HSE06, with their ends' relaxations, in our DFT code, 2 runs (65 atoms): 2,310 to 2,479 s each on 16 vCPUs (AMD EPYC).", "HSE06 single point, in our DFT code (65 atoms): 305 s on 16 vCPUs (AMD EPYC).", "r²SCAN single points that test a closed shell against spin-polarised states, in our DFT code (129 atoms): 640 s on 16 vCPUs (AMD EPYC).", "r²SCAN and HSE06 single points that test a closed shell against spin-polarised states, in our DFT code, 2 runs (65 atoms): 1,754 to 2,151 s each on 16 vCPUs (AMD EPYC)."]}